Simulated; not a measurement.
{"formula": "Ac6WO12", "space_group": "R-3", "property": "refractive index and optical absorption", "method": {"name": "r²SCAN by independent particles, moved to HSE06's gap, without excitons, local fields, phonons or spin–orbit coupling", "program": "dft", "known_error": "In our tests on 54 crystals with direct gaps over 1.2 eV, it missed the refractive index measured below the gap by 3% on average, while Abbe numbers were about a quarter too high, and absorption near the edge was often only half the measured."}, "notes": ["If p, d or f levels of W form a band edge, spin–orbit coupling mixes them, which can brighten a weak or forbidden transition, though not one that parity forbids.", "The onsets share the error of HSE06's gap. In our tests on 35 oxides of early transition metals to which it gave over 4 eV, HSE06's gap was always wider than the measured one, mostly an edge of absorption, by 1.0 eV on average.", "Coordinates of k are in the reciprocal axes of the conventional cell.", "The remaining notes are on the crystal's structure and ground state.", "In a wide-gap oxide of Ti, V, Nb, Ta, Mo or W, the gap in r²SCAN is typically 0 to 15% below the measured edge of absorption, by our tests.", "With spin–orbit coupling a gap in r²SCAN is usually too narrow, so it needn't be nearer the real one than the gap without."], "caution": "Some of these results are doubtful; see the notes after them.", "structure": {"cell": {"a": 10.644, "c": 10.241}, "sites": [["Ac", "18f", 0.0494, 0.2557, 0.651], ["W", "3a", 0, 0, 0], ["O", "18f", 0.0391, 0.1699, 0.8961], ["O", "18f", 0.0401, 0.2287, 0.4061]], "relaxed_in": "r²SCAN", "starting_structure": "a calculated one from the Alexandria database"}, "values": {"refractive_index_at_long_wavelengths": 2.01, "electronic_permittivity": 4.04, "refractive_index_at_589_nm": 2.06, "refractive_index_at_589_nm_by_polarisation": {"across c": 2.07, "along c": 2.03}, "birefringence_at_long_wavelengths": 0.035, "birefringence_at_589_nm": 0.039, "abbe_number": 31, "onset_of_direct_absorption_at_1_per_μm_eV": 4.55, "onset_above_band_gap_eV": 0.08, "onset_of_direct_absorption_at_10_per_μm_eV": 4.83, "direct_absorption_at_589_nm_per_μm": 0, "efficiency_of_an_ideal_solar_cell_0.5_μm_thick_by_direct_absorption_percent": 0.0}, "ground_state": {"method": "r²SCAN", "program": "dft", "energy_above_hull_meV_per_atom": 11, "magnetic_order": "none"}, "notes_on_the_results": {"notes": ["Every transition is moved up by 1.01 eV, which makes the least direct gap 4.51 eV, as in HSE06. The band gap in HSE06 is 4.47 eV, and without phonons nothing is absorbed between the two.", "The transition across r²SCAN's least direct gap, at the zone-boundary point k = (0.5, 0.5, 0), is forbidden or nearly so: its Kane energy 2|p|²/m is under 0.01 eV. The first transition at that point whose mean Kane energy is 1 eV or more lies 1.18 eV higher.", "The polarisations' onsets lie close together: their spread, from where one reaches 1 per μm to where all do, is 0.03 eV.", "Up to 12 eV, the mean ε₂, smoothed by 0.1 eV, has peaks of 3.7 at 5.5 eV, 2.9 at 7.2 eV and 5.0 at 10.8 eV.", "Spin–orbit coupling, which is left out, narrows the least direct gap by 0.18 eV, and may move the onsets by as much."]}, "run_times": {"this_property": ["HSE06 single point with band energies (19 atoms, 3×3×3 k-mesh, bands at 5 k-points): 44 s on 32 vCPUs (Intel Xeon).", "r²SCAN single point with independent-particle optics, 2 runs (19 atoms, 54 k-points): 48 s (1 k-point for the optics, 110 empty bands) and 23 min (144 empty bands, k·p interpolation between the k-points) on 4 vCPUs (Intel Xeon).", "Together these used 2.0 vCPU-hours."]}}